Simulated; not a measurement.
{"property": "migration barrier, by several methods", "host": "ZnSe", "host_structure": "zinc-blende", "defect": "interstitial Ta", "charge": 2, "unpaired_electrons": 3, "definition": "The highest point of the lowest path that was found on which the guest can travel without end in at least one direction, counted from the defect's lowest form (a form is a relaxed local minimum), at a fixed charge and spin. As for diffusion in equilibrium, the path needn't pass through that form, though a guest that starts there has to get out of it first. The guest may take a host atom's site while that atom stays beside it (within 3.3 Å for the lowest form, unless the path has a lower one, and about 4.7 Å on the way, or 0.3 Å more in the larger cell). It leaves out the energy to form the defect, and any trapping at others. That path is r²SCAN's, for travel in all three dimensions. A rough first look in r²SCAN tried the charges +4, +3, +2, +1 and 0. This one was taken as the lowest of those over part of the gap. It needn't be the stable one at a given Fermi level.", "in_every_method": "The structures are r²SCAN's, in fixed supercells on the host's r²SCAN lattice, and the other methods' values are at those. A method shares the doubts of those that it builds on. There is no zero-point, thermal or spin–orbit term, and the two functionals have no added dispersion term. The number of unpaired electrons is held. A charged cell has a uniform background, and no correction, which would nearly cancel in a barrier.", "check_against_measurements": "Only the two functionals were set against measurements of anything like this defect. The search can miss a lower form or path, which no later method would mend, and a measured barrier can include trapping or be along a harder direction.", "methods": [{"method": "r²SCAN", "program": "dft", "how": "Plane-wave PAW DFT, on the host's r²SCAN lattice, with the supercell fixed and all atoms free. Forms were relaxed from many starts and joined by climbing-image elastic bands, in r²SCAN at 420 eV, in 64 sites with 2×2×2 k-points. The search then went on from its low forms and hops in 128 sites with one mean-value k-point. In all it took 135 relaxations and 79 bands in r²SCAN. r²SCAN's barrier is from single points on the deciding structures, at 520 eV with 2×2×2 k-points. Those runs were made earlier, and aren't among the times below.", "known_error": "It missed 10 loosely measured barriers of interstitials, most in nitrides, by 0.43 eV on average (at worst 1.15 too low).", "doubts": ["Some of these results are doubtful; see the notes after them."], "barrier_eV": 1.67, "notes_on_the_results": {"doubts": ["If the spin changes on the way, to 1 unpaired electrons, the barrier in r²SCAN could be as low as 1.30 eV. The crossing between the spins wasn't calculated."]}}, {"method": "HSE06", "program": "dft", "how": "r²SCAN's value, plus the change from r²SCAN to HSE06 in self-consistent single points, in 64 sites at 520 eV with 2×2×2 k-points.", "known_error": "With its own structures it did about as well as r²SCAN on those.", "barrier_eV": 1.84}, {"method": "RPA+ on r²SCAN's orbitals", "program": "dft", "how": "r²SCAN's value, plus the change from r²SCAN to exact exchange with random-phase correlation and a local short-range correction, evaluated once on r²SCAN's orbitals. That is for the whole cell of 64 sites at 500 eV, without the cores' correlation, at the one k-point (½, ½, 0).", "known_error": "It wasn't checked on this sort of defect, and was no nearer than r²SCAN to other guests' measured barriers. Another k-point moved its change by up to 0.24 eV in a test with a small gap, and by 0.03 or less in four others.", "barrier_eV": 1.81, "each_run_with_its_scf": ["56.5 minutes on 60 vCPUs, with 34 GiB", "66.7 minutes on 60 vCPUs, with 34 GiB"]}, {"method": "RPA+ on HSE06's orbitals", "program": "dft", "how": "HSE06's value, plus the change from HSE06 to exact exchange with random-phase correlation and a local short-range correction, evaluated once on HSE06's orbitals. That is for the whole cell of 64 sites at 500 eV, without the cores' correlation, at the one k-point (½, ½, 0).", "known_error": "It wasn't checked on this sort of defect, and was no nearer than r²SCAN to other guests' measured barriers. Other k-points moved its change by up to 0.05 eV in five hops in Si and Ge.", "barrier_eV": 1.81, "each_run_with_its_scf": ["111.9 minutes on 60 vCPUs, with 49 GiB", "63.6 minutes on 60 vCPUs, with 49 GiB"]}, {"method": "CCSD(T) embedded in RPA+", "program": "dft", "how": "The value in RPA+ on HSE06's orbitals, plus the change when coupled cluster with singles, doubles and perturbative triples replaces it for a region around the defect, in the same cell and at the same k-point. It keeps about 8 to 11 virtual natural orbitals for each occupied one, with an MP2 correction for more. The rest of the crystal stays in RPA+.", "known_error": "It wasn't checked on this sort of defect, and was no nearer than r²SCAN to other guests' measured barriers. A larger region or more virtual orbitals moved it by up to 0.03 eV in five simple closed-shell hops.", "why_null": "It wasn't run, since a region of whole shells, with all the nearest neighbours of the atoms that change, would have over about 33 occupied orbitals, the limit that was set for these machines' memory.", "barrier_eV": null}], "structures": {"about": "r²SCAN's places in the smaller cell, in Å, of the atoms near the change, at the minimum and then at the saddle, where like atoms are paired by nearness. The saddle needn't lie beside the minimum, so the arrows needn't show a single hop, and an atom's periodic image may be nearer to the guest than the place that is shown.", "unit_cell_ang": [[5.666, 0.0, 0.0], [0.0, 5.666, 0.0], [0.0, 0.0, 5.666]], "supercell_ang": [[0.0, -11.332, 0.0], [-11.332, 0.0, 0.0], [0.0, 0.0, -11.332]], "atoms": ["Ta 0.00 0.00 0.00 → 0.92 -0.99 -1.10", "Zn 1.58 -1.58 -1.58 → 1.92 -0.94 -3.56", "Se 2.92 -2.92 -2.92 → 2.94 -2.99 -2.87", "Se 2.82 0.00 -5.66 → 2.83 -0.05 -5.64", "Se 0.00 -2.80 0.00 → -0.07 -2.97 0.05", "Se 2.80 0.00 0.00 → 2.89 0.07 0.07", "Se 0.00 0.00 -2.80 → -0.26 0.25 -3.00", "Zn -1.59 1.58 -1.57 → -1.55 1.56 -1.25", "Zn -1.58 -1.58 1.58 → -1.44 -1.41 1.43", "Zn 1.57 1.58 1.58 → 1.40 1.45 1.47", "Zn 4.28 -1.39 -4.28 → 4.49 -1.60 -4.26", "Zn 1.44 1.45 -4.25 → 1.43 1.67 -4.40", "Se 0.00 0.00 2.80 → -0.01 0.00 2.83", "Se 0.00 2.80 0.00 → 0.01 2.87 0.04", "Se -2.80 0.00 0.00 → -2.87 -0.01 0.03"]}, "run_times": ["r²SCAN single point, in the DFT code, 2 runs (65 atoms): 61 to 66 s each on 16 vCPUs (AMD EPYC).", "HSE06 single point, in the DFT code, 2 runs (65 atoms): 352 to 505 s each on 16 vCPUs (AMD EPYC).", "RPA+ single point on r²SCAN's orbitals, in the DFT code, 2 runs (65 atoms): 3,393 to 4,004 s each on 60 vCPUs (Intel Xeon).", "RPA+ single point on HSE06's orbitals, in the DFT code, 2 runs (65 atoms): 3,818 to 6,716 s each on 60 vCPUs (Intel Xeon)."]}